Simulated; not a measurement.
{"formula": "BaH2At", "space_group": "Fmmm", "property": "refractive index and optical absorption", "method": {"name": "r²SCAN with spin–orbit coupling, by independent particles, with the shift that would give HSE06's gap without the coupling, and without excitons, local fields or phonons", "program": "dft", "known_error": "In our tests it missed 15 measured gaps of compounds of Tl, Pb or Bi by 0.4 eV on average, mostly too low, and eight refractive indices were 4% too high."}, "notes": ["Each transition is smeared by 0.1 eV, which limits how well an onset is placed.", "Local fields would lower the index and the absorption most for light polarised perpendicular to its layers. In our tests on four layered semiconductors, that index less the one within the layers was 0.2 to 0.6 too high, so a large birefringence may be half the real one, and a small one many times too small or of the wrong sign.", "The onsets rest on HSE06's gap, which is too narrow in such halides, and leave out excitons, which lower a real edge and so take back part of that error. In our tests on five, that gap lay from 1.5 eV under the measured edge of absorption to 0.3 above it.", "The remaining notes are on the crystal's structure and ground state.", "Nearly all the compounds of At from which the hull is built are copies of like elements' compounds, so a missing competing phase is likelier than usual.", "Spin–orbit coupling, left out unless a result names it, is strong in At. In our r²SCAN tests it raised four astatides' formation energies by 0.2 eV per At atom, lowered KAtF₄'s by as much, and narrowed the astatides' gaps by up to 0.9 eV.", "The gap in r²SCAN+rVV10 is typically 20 to 30% too narrow, by our tests.", "With spin–orbit coupling a gap in r²SCAN+rVV10 is usually too narrow, so it needn't be nearer the real one than the gap without."], "structure": {"cell": {"a": 6.571, "b": 6.587, "c": 19.809}, "sites": [["Ba", "8i", 0, 0, 0.1832], ["H", "8f", 0.25, 0.25, 0.25], ["H", "8g", 0.057, 0, 0], ["At", "8i", 0, 0, 0.3945]], "relaxed_in": "r²SCAN+rVV10", "starting_structure": "a guess, made by putting other elements into another crystal's structure, with its cell estimated from like compounds, by learned potentials and a fit to DFT's volumes"}, "values": {"refractive_index_at_long_wavelengths": 2.03, "electronic_permittivity": 4.13, "refractive_index_at_589_nm": 2.13, "refractive_index_at_589_nm_by_polarisation": {"along a": 2.15, "along b": 2.13, "along c": 2.1}, "birefringence_at_long_wavelengths": 0.059, "birefringence_at_589_nm": 0.054, "abbe_number": 15, "onset_of_direct_absorption_at_1_per_μm_eV": 3.8, "onset_above_band_gap_eV": 0.51, "onset_of_direct_absorption_at_10_per_μm_eV": 4.04, "direct_absorption_at_589_nm_per_μm": 0, "efficiency_of_an_ideal_solar_cell_0.5_μm_thick_by_direct_absorption_percent": 0.4}, "ground_state": {"method": "r²SCAN+rVV10", "program": "dft", "energy_above_hull_meV_per_atom": 25, "magnetic_order": "none"}, "notes_on_the_results": {"notes": ["Every transition is moved up by 0.41 eV, which without the coupling would make the least direct gap 3.76 eV, as in HSE06. The coupling narrows r²SCAN's least direct gap by 0.43 eV, to 2.92 eV, which the shift makes 3.33 eV. It narrows r²SCAN's band gap by 0.40 eV, and the same change turns the 3.69 eV in HSE06 into 3.29 eV.", "Direct absorption that is under 1 per μm, but can still matter in a thick piece, begins at the least direct gap of 3.33 eV.", "The polarisations' onsets lie close together: their spread, from where one reaches 1 per μm to where all do, is 0.01 eV.", "Up to 10 eV, the mean ε₂, smoothed by 0.1 eV, has peaks of 6.2 at 5.3 eV and 4.3 at 8.0 eV.", "Without the coupling, by the same functional and shift, absorption would reach 1 per μm at 4.23 eV, which is 0.54 eV above its band gap of 3.69 eV; the spread between polarisations would be 0.23 eV; the index at 589 nm would be 2.08; the Abbe number would be 18.3; a film's efficiency would be 0.0%.", "The remaining notes are on the crystal's structure and ground state.", "The crystal's relaxation began in space group Cm with 8 atoms in the primitive cell, and ended within 0.03 Å of the higher symmetry of space group Fmmm."]}, "run_times": {"this_property": ["r²SCAN single point, 2 runs (8 atoms): 14 s (48 k-points) and 35 s (180 k-points) on 4 vCPUs (Intel Xeon).", "r²SCAN single point with band energies, 3 runs (8 atoms, 48 k-points): from 13 s (bands at 15 k-points) to 45 s (bands at 105 k-points) on 4 vCPUs (Intel Xeon), summing to 90 s.", "HSE06 single point with band energies (8 atoms, 30 k-points, bands at 2 k-points): 10 s on 16 vCPUs (AMD EPYC).", "r²SCAN+SOC single point with band energies (8 atoms, 48 k-points, with a search for the band edges over many further k-points): 79 s on 16 vCPUs (AMD EPYC).", "r²SCAN+SOC single point with independent-particle optics (8 atoms, 75 k-points, 2,025-point k-mesh for the optics, 98 empty bands): 41 min on 16 vCPUs (Intel Xeon).", "r²SCAN single point with independent-particle optics (8 atoms, 75 k-points, 2,025-point k-mesh for the optics, 49 empty bands): 5.5 min on 16 vCPUs (Intel Xeon).", "r²SCAN single point with independent-particle optics (8 atoms, 75 k-points, 49 empty bands, k·p interpolation between the k-points): 19 min on 4 vCPUs (Intel Xeon).", "Together these used 14 vCPU-hours."]}}